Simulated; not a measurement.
{"formula": "La2RhPt", "space_group": "Amm2", "property": "optical response and colour of a metal", "method": {"name": "r²SCAN", "program": "dft", "known_error": "In our tests on 21 metals, its reflectance near 633 nm missed the measured one by 4 percentage points in the median, but by 19 to 28 in copper, TiN and AuAl₂, and in an earlier test by 38 in VN."}, "notes": ["The spectrum is that of independent particles, without local fields or spin–orbit coupling. The free electrons' damping isn't calculated, but taken as 0.1 eV. The transitions between bands are smeared by 0.1 eV, and their lifetimes, which would smooth peaks and dips, are left out.", "A reflectance is a flat surface's at normal incidence, and the colour is that of its mirror reflection in daylight. They and ε are means over polarisations. The film is free-standing and has that mean ε, and the sunlight is AM1.5G. The sphere is far smaller than the wavelength, and a value for a range is a mean over photon energy.", "r²SCAN misplaces the f levels of La, so the transitions from or to them are unreliable.", "The lowest plasmon is taken as the first energy at which ε₁ rises through zero with an ε₂ under 2, or under 5 if that zero is sharp. The strongest peak of energy loss can lie far higher. Over 8 eV ε₁ often grazes zero, so the plasmon can be many eV wide, and another zero could have counted. Its energy hasn't been tested against measurement."], "values": {"unscreened_plasma_energy_of_free_electrons_eV": 4.39, "least_unscreened_plasma_energy_over_polarisations_eV": 3.89, "polarisation_of_plasmon_and_onset": "along a", "lowest_plasmon_eV": 10.67, "interband_onset_eV": null, "reflectance_percent": {"450 nm": 53, "550 nm": 55, "633 nm": 52, "650 nm": 51}, "permittivity_at_633_nm": {"ε1": 5.7, "ε2": 22}, "interband_ε2": {"0.5 eV": 27, "0.75 eV": 24, "1 eV": 25, "1.25 eV": 25, "1.5 eV": 20, "2 eV": 22, "3 eV": 14, "5 eV": 9.0}, "colour_CIELAB": {"L*": 79, "a*": -2, "b*": 2, "C*": 3}, "sunlight_absorbed_by_an_opaque_piece_percent": 45, "daylight_through_a_10_nm_film_percent": 20, "width_of_hyperbolic_range_eV": 0.0, "absorption_of_a_small_sphere_in_water_um2_per_um3": {"400 to 700 nm": 14, "700 to 1350 nm": 5.6}, "mean_interband_ε2_from_800_to_2500_nm": 24}, "structure": {"cell": {"a": 4.38, "b": 4.005, "c": 11.137}, "sites": [["La", "2a", 0, 0, 0], ["La", "2b", 0.5, 0, 0.2761], ["Rh", "2a", 0, 0, 0.7382], ["Pt", "2b", 0.5, 0, 0.5546]], "relaxed_in": "r²SCAN", "starting_structure": "a calculated one from the Alexandria database"}, "ground_state": {"method": "r²SCAN", "program": "dft", "energy_above_hull_meV_per_atom": 7, "magnetic_order": "none"}, "notes_on_the_results": {"notes": ["The free electrons' plasma energy is 4.39 eV (4.6 along a, 4.6 along b and 3.9 along c). The plasmon is given for light polarised along a, where the crystal conducts best. That polarisation's ε₁ first rises through zero at 0.94 eV, but with an ε₂ of 34 that is too damped to count as a plasmon. The lowest zero that is sharp, or has little loss, is the plasmon at 10.67 eV.", "For light polarised along a, the ε₂ of the transitions between bands is already over 1 at 0.3 eV, the lowest energy that is looked at, so no onset is given. A clear window, in which it stays under 1 just above the plasmon, is looked for only where the plasmon lies under 5 eV.", "At 633 nm, depending on the polarisation, it reflects 53% along a, 50% along b and 52% along c, a contrast of 3 points.", "The absorption of a small sphere of it in water has no strong, clear peak between 0.5 and 5 eV, but rises to 60 μm² per μm³ by 5 eV. The sphere's plasmon needs ε₁ near −3.5 and a small ε₂.", "From 2.88 eV to 3.64 eV, ε₁ is negative for one polarisation and positive for another, and that is the widest of several such stretches. But to count as hyperbolic it has to be larger in size than ε₂ in both, and no such range is 0.05 eV wide. Within that stretch it comes nearest at 3.12 eV, where ε is −2.4 + 13i along a, 2.5 + 12i along b and −2.9 + 14i along c."]}, "run_times": {"this_property": ["r²SCAN single point with independent-particle optics (4 atoms, 576 k-points, 62 empty bands, k·p interpolation between the k-points): 9.0 min on 4 vCPUs (AMD EPYC)."]}}